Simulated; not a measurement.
{"formula": "CoTa2O6", "space_group": "P4_2/mnm", "property": "the electronic and static permittivities, Born charges and optical vibrations at Γ", "method": {"name": "the dielectric response, starting from the crystal as relaxed in PBE0", "program": "our DFT code", "as_run": ["Our DFT code calculated the response to a field and the vibrations at Γ by perturbation theory in PBE0, for the relaxed crystal, in its magnetic order and averaged over that order's domains. The force constants come from a coarser k-mesh than usual, on which soft polar vibrations come out too soft."], "in_general": "Perturbation theory gives the electronic permittivity and, except in most magnets, the Born charges. Where it can't take the ground state's functional, another stands in. Harmonic vibrations give the ions' part. Against measurements, r²SCAN's electronic permittivity was typically 5% off (HSE06's 2%), at worst 31% high or 66% low, and the top frequency 3%. Across 120 crystals, r²SCAN's static permittivity was typically 4% off below 20, and 21% above. Our DFT code gives the electrons' response and force constants. A repeat uses VASP. Our own scripts take slopes where runs give only forces or Berry phases, impose symmetry and sum rules, find the modes, and apply Gonze and Lee's formulas."}, "caution": "Some of these results are doubtful; see the notes after them.", "structure": {"cell": {"a": 4.747, "c": 9.147}, "sites": [["Co", "2a", 0, 0, 0], ["Ta", "4e", 0, 0, 0.3309], ["O", "4f", 0.3123, 0.3123, 0], ["O", "8j", 0.2953, 0.2953, 0.3228]], "relaxed_in": "PBE0", "starting_structure": "a measured one from the Crystallography Open Database"}, "values": {"electronic_permittivity": null, "static_permittivity": null, "refractive_index": null, "birefringence": null, "lowest_optical_vibration_at_Γ_in_cm⁻¹": null, "highest_vibration_at_Γ_without_the_longitudinal_shift_in_cm⁻¹": null, "highest_vibration_at_Γ_with_the_longitudinal_shift_in_cm⁻¹": null}, "notes_on_the_results": {"notes": ["Our DFT code calculated the response to a field and the vibrations at Γ by perturbation theory in PBE0, for the relaxed crystal, in its magnetic order and averaged over that order's domains. The force constants come from a coarser k-mesh than usual, on which soft polar vibrations come out too soft.", "This tool's values are printed only as calculated, and are too unsure to count as results. The response to a field didn't converge with the k-points of our usual mesh, and a run on a finer one gave no result.", "Electronic permittivity ε∞, with the ions held: 4.59 in the plane of a and b and 4.98 along c, with a mean of 4.72. Well below the gap and above the vibrations, the mean gives a refractive index of 2.172, and the birefringence is 0.089, with the higher index for a field along c.", "Born charges in e, as means over directions: Co +2.36 (principal values +1.96, +2.30 and +2.83), Ta +7.23 (principal values +6.17, +7.75 and +7.76), O1 −2.67 (principal values −3.88, −2.89 and −1.25), O2 −2.87 (principal values −5.17, −2.13 and −1.30).", "Static permittivity, with the ions free and the cell held: 30.2 in the plane of a and b and 29.3 along c, with a mean of 29.9. Of the 25.2 that the ions add to the mean, 13.9 comes from the vibration at 218 cm⁻¹ (kinetic energy 72% O and 19% Ta) and 7.77 from that at 286 cm⁻¹ (80% O and 13% Ta). The lowest vibration that adds 0.1 or more is at 187 cm⁻¹ (81% Co and 18% Ta), and adds 0.11. The polar vibrations' mean frequency, weighted by what each adds and taken over inverse squares, is 248 cm⁻¹.", "Optical vibrations at Γ, without the longitudinal shift, run from 34 to 903 cm⁻¹, and number 51. The lowest one's kinetic energy is 99% Ta, and the highest one's 99% O. With the field that a long polar wave brings, the polar vibrations reach 889 cm⁻¹ at most, so the highest frequency is still the 903 of one that isn't polar."], "on_the_method": {"caveats": ["This tool's values are printed only as calculated, and are too unsure to count as results."]}}, "run_times": {"this_calculation": ["Our DFT code, PBE0 DFPT Γ-point phonons with their ground state (36 atoms, 8 k-points, spin-polarised): 2.2 h on 32 vCPUs (AMD EPYC).", "Our DFT code, PBE0 single point (36 atoms, 12 k-points, spin-polarised): 63 s on 16 vCPUs (AMD EPYC).", "Our DFT code, PBE0 DFPT permittivity and Born charges with their ground state (36 atoms, 12 k-points, spin-polarised): 32 min on 32 vCPUs (Intel Xeon).", "Our DFT code, PBE0 DFPT permittivity and Born charges with their ground state, unfinished (36 atoms, 54 k-points, spin-polarised): 10 h on 32 vCPUs (Intel Xeon).", "Together these used 409 vCPU-hours."]}}